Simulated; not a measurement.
{"reaction": "[Ge(OH)2]2 → 2 Ge(OH)2", "what": "Splitting the dimer of dihydroxogermanium, in the gas", "ligands": {"OH": "hydroxo"}, "about": "Each species is calculated as one uncharged molecule in vacuum, in its lowest form found, whatever its form in a real solid, liquid or vapour. Molecules are chosen to fill series, and some have never been made.", "series": ["Splitting the dimer of M(OH)2, in the gas", "Splitting the dimer of GeZ2, in the gas"], "method": {"program": "The DFT code, in Gaussian basis sets, with all electrons and scalar relativity (X2C).", "structures": "Shapes, conformers and spins were searched with the learned potential OrbMol-v2. The lowest few of each spin were then relaxed in PBE0-D3(BJ), which also gave the harmonic vibrations. That used x2c-TZVPPall on C and H, and the energies' basis on other atoms.", "energies": "Single points on those structures, each with a search for lower electronic states, in x2c-TZVPPall (quadruple zeta from K on) with added diffuse functions, and with no counterpoise correction. Open shells are unrestricted, and so is a singlet where that lowers it. Each species has the spin that is lowest in ωB97M-V, which is the main method. ωB97M(2) is a double hybrid.", "CCSD(T)": "On restricted Hartree–Fock orbitals, in x2c-TZVPPall, plus MP2's change on going to x2c-QZVPPall with added diffuse functions. Hf to Hg instead have cc-pwCVTZ-PP and cc-pwCVQZ-PP, with core potentials. The valence is correlated, with any shells just under it, and the rest is frozen. It isn't extrapolated to a complete basis.", "thermal_terms": "An ideal gas at 1 bar, of rigid rotors with PBE0-D3(BJ)'s unscaled harmonic vibrations. The entropy of modes under about 100 cm⁻¹ is damped by Grimme's formula. Only one conformer counts, so entropies and free energies of floppy molecules are rough. All the methods share these terms, and the spin–orbit shift.", "charges_and_bond_orders": "Intrinsic charges and spin populations come from the DFT code's own form of intrinsic atomic orbitals, and bond orders are Wiberg–Mayer indices in similar orbitals.", "spin_orbit_coupling": "Only degenerate radicals' first-order lowering is counted, from their PBE0 orbitals, or for a free atom from the DFT code's built-in PBE atom."}, "check_against_measurements": "This reaction counts as unchecked, as the check had too few cases like it. On 20 measured enthalpies of splitting dimers (halides of Li, Na, K, Al, Ga, In, Sn and Fe, and Al2Me6), ωB97M-V is off by a mean of 5 kJ/mol (3.1%), and passes the marks that were set beforehand.", "check_of_the_search": "Of 139 random reactions that were searched again, with 2.5 times the effort and other random starts, 0 of 263 species and 2 of 32 saddles came out over 4 kJ/mol lower. The largest fall in a barrier was 41 kJ/mol (13%). The reaction enthalpies moved by a mean of 0.1 kJ/mol (0.04%). That leaves out 1 whose repeat hadn't ended.", "products_less_reactants": {"enthalpy_at_298_K_kJ_per_mol": {"ωB97M-V": 93.3, "PBE0-D3(BJ)": 91.8, "r²SCAN-D4": 94.4, "ωB97M(2)": 89.1, "CCSD(T)": 88.5}, "agreement": "The 5 values agree on its sign. They span 6 kJ/mol, or 6% of ωB97M-V's.", "its_parts_kJ_per_mol": {"ωB97M-V electronic energy": 98.4, "spin–orbit shift": 0.0, "PBE0-D3(BJ) zero-point energy": -5.4, "heating to 298 K": 0.3}, "PBE0-D3(BJ)_entropy_at_298_K_J_per_mol_K": 175, "ωB97M-V_Gibbs_energy_at_1_bar_kJ_per_mol": {"298 K": 41, "500 K": 5, "700 K": -29}, "D3(BJ)_dispersion's_part_of_PBE0's_value_kJ_per_mol": 11.9}, "ceilings_on_the_rate": {"method": "A rough ceiling, as no path was searched: the equilibrium constant, times the rate at which the two products would rejoin if every collision of hard spheres 5 Å across did so, and at most kT/h. A barrier to rejoining, a change of spin or the need to line up makes the real rate lower, perhaps by powers of ten. It's the forward rate alone, in the high-pressure limit, so a small molecule at a reactor's pressure can be far slower, and a surface far faster. The rates aren't checked against measurements, and an error of 10 kJ/mol changes one 8-fold at 300 °C. The methods share their entropies, whose error can be tenfold too, and isn't in the spread.", "200 °C": {"log10_of_the_rate_per_s": {"ωB97M-V": 8.3, "PBE0-D3(BJ)": 8.5, "r²SCAN-D4": 8.2, "ωB97M(2)": 8.8, "CCSD(T)": 8.8}, "spread_across_methods_in_powers_of_ten": 0.6, "in_ωB97M-V": {"set_by": "the products' parting", "ΔH_kJ_per_mol": 91, "log10_of_the_prefactor_of_exp(−ΔH/RT)_per_s": 18.3}}, "300 °C": {"log10_of_the_rate_per_s": {"ωB97M-V": 10.1, "PBE0-D3(BJ)": 10.2, "r²SCAN-D4": 10.0, "ωB97M(2)": 10.4, "CCSD(T)": 10.5}, "spread_across_methods_in_powers_of_ten": 0.5, "in_ωB97M-V": {"set_by": "the products' parting", "ΔH_kJ_per_mol": 89, "log10_of_the_prefactor_of_exp(−ΔH/RT)_per_s": 18.2}}, "400 °C": {"log10_of_the_rate_per_s": {"ωB97M-V": 11.3, "PBE0-D3(BJ)": 11.4, "r²SCAN-D4": 11.2, "ωB97M(2)": 11.6, "CCSD(T)": 11.6}, "spread_across_methods_in_powers_of_ten": 0.5, "in_ωB97M-V": {"set_by": "the products' parting", "ΔH_kJ_per_mol": 87, "log10_of_the_prefactor_of_exp(−ΔH/RT)_per_s": 18.0}}}, "species": [{"species": "[Ge(OH)2]2", "name": "dihydroxogermanium dimer", "formula": "H4Ge2O4", "spin": "singlet", "starts_relaxed": {"by the learned potential": 64, "by DFT, until clearly higher": 4}, "in_PBE0-D3(BJ)": {"bonds_to_the_centre": [{"ligand": "OH", "count": 1, "distances_Å": {"Ge–O": 1.838}, "bond_order": 0.8, "relaxed_force_constant_N_per_m": 265, "ligand's_intrinsic_charge_e": -0.46}, {"ligand": "OH", "count": 2, "binds": "bridging", "distances_Å": {"Ge–O": [1.969, 2.04]}, "sum_of_those_bonds'_orders": 1.04, "ligand's_intrinsic_charge_e": -0.37}, {"ligand": "OH", "count": 1, "distances_Å": {"Ge–O": 1.786}, "bond_order": 0.93, "relaxed_force_constant_N_per_m": 326, "ligand's_intrinsic_charge_e": -0.46}], "angles_degrees": {"O–Ge–O": [78, 92]}, "distance_between_the_centres_Å": 3.12, "bond_order_between_the_centres": 0.05, "centre's_charge_e": {"intrinsic": 0.82, "Bader": 1.33}, "dipole_moment_D": 2.38, "highest_filled_level_eV": -6.89, "orbital_gap_eV": 5.77, "zero_point_energy_kJ_per_mol": 148.6, "entropy_at_298_K_J_per_mol_K": 393, "strongest_harmonic_infrared_bands_[cm⁻¹,km/mol]": [[410, 308], [450, 225], [680, 169], [3736, 151], [3852, 146]], "atoms_Å": "Ge 0.000 0.000 0.000; O 1.792 0.074 -0.403; H 2.034 -0.446 -1.170; O 0.382 -0.045 1.931; H 1.137 -0.607 2.132; Ge 0.787 1.913 2.335; O -0.027 1.913 0.464; H 0.500 2.437 -0.147; O 2.484 1.853 1.779; H 2.612 1.294 1.000"}}, {"species": "Ge(OH)2", "name": "dihydroxogermanium", "formula": "H2GeO2", "spin": "singlet", "spins_tried": ["singlet", "triplet"], "starts_relaxed": {"by the learned potential": 38, "by DFT, until clearly higher": 7}, "in_PBE0-D3(BJ)": {"bonds_to_the_centre": [{"ligand": "OH", "count": 1, "distances_Å": {"Ge–O": 1.772}, "bond_order": 0.97, "relaxed_force_constant_N_per_m": 378, "ligand's_intrinsic_charge_e": -0.42}, {"ligand": "OH", "count": 1, "distances_Å": {"Ge–O": 1.797}, "bond_order": 0.92, "relaxed_force_constant_N_per_m": 340, "ligand's_intrinsic_charge_e": -0.44}], "angles_degrees": {"O–Ge–O": [95]}, "centre's_charge_e": {"intrinsic": 0.86, "Bader": 1.28}, "dipole_moment_D": 1.93, "highest_filled_level_eV": -7.77, "orbital_gap_eV": 6.12, "zero_point_energy_kJ_per_mol": 71.6, "entropy_at_298_K_J_per_mol_K": 284, "strongest_harmonic_infrared_bands_[cm⁻¹,km/mol]": [[420, 145], [653, 132], [700, 97], [825, 92], [861, 90]], "atoms_Å": "Ge 0.000 0.000 0.000; O 1.608 -0.391 -0.633; H 1.904 0.240 -1.298; O -0.219 1.467 -1.014; H -1.052 1.922 -0.879"}}], "notes_on_the_results": {"remarks": ["The dimer is bridged by 2 OH."]}, "run_times": ["search over shapes, conformers and spins, with the learned potential OrbMol-v2, 2 runs (5 to 10 atoms): 31 to 114 s each on 4 vCPUs (AMD EPYC).", "PBE0-D3(BJ) relaxations and vibrations, in the DFT code, 2 runs (5 to 10 atoms): 104 to 490 s each on 4 vCPUs (AMD EPYC).", "single points in four functionals, with PBE0's charges and bond orders, in the DFT code, 2 runs (5 to 10 atoms): 36 to 142 s each on 4 vCPUs (AMD EPYC).", "CCSD(T) in a triple-zeta basis, and MP2 in a quadruple-zeta one, in the DFT code (10 atoms): 79 s on 16 vCPUs (AMD EPYC).", "CCSD(T) in a triple-zeta basis, and MP2 in a quadruple-zeta one, in the DFT code (5 atoms): 10 s on 8 vCPUs (AMD EPYC)."]}